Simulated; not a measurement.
{"formula": "MnRhAs", "space_group": "P-62m", "property": "relaxed structure and formation energy", "method": {"name": "r²SCAN", "program": "dft", "known_error": "On magnetic metals in our tests, it missed measured formation enthalpies by 0.08 eV per atom and volumes by 2% on average. Its competing phases and elements may have used any of our builds. Put on one zero, their energies agreed within 0.13 meV per atom in nine of ten, but about one magnetic run in fifty ended in another state."}, "notes": ["A learned potential took the relaxation's first steps, and DFT finished it. No distortion of lower symmetry was looked for, except any that an order of spins or orbitals brings, so the crystal may be unstable against one.", "The hull is built from a list of measured and predicted phases of these elements, in the same method. Most of those were relaxed by a learned potential and then loosely by DFT, which in a few left the potential's cell as it was.", "In our tests the cohesive energies of 22 transition metals missed by 0.4 eV per atom on average, and a compound carries its elements' errors in proportion.", "The states at the Fermi level are averaged over about 0.1 eV.", "A label such as As1 counts that element's sites, in the structure's order.", "r²SCAN can give a metal moments that are too large, or that the real one lacks, and can choose the wrong order.", "r²SCAN's large moments on Mn made several metals' volumes over 5% too large in our tests."], "values": {"formation_energy_eV_per_atom": -0.518, "energy_above_hull_meV_per_atom": 0, "cohesive_energy_eV_per_atom": 4.36, "band_gap_eV": 0.0, "states_at_fermi_level_per_eV_per_atom": 0.54, "unenhanced_sommerfeld_coefficient_mJ_per_K2_per_mol_of_atoms": 1.27, "density_g_per_cm3": 8.58, "volume_Å3_per_atom": 15.01, "magnetic_order": "antiferromagnetic", "kind_of_order_is_decided_in_this_method": true, "net_moment_μB_per_formula_unit": 0.0, "dimensions_of_bonding": 3, "is_polar": false, "nearest_neighbours_Å": {"Rh–As": 2.46, "Mn–As": 2.66}, "neighbours": {"Mn": "5 As (1 at 2.66 and 4 at 2.70 Å) and 6 Rh (2 at 2.86 and 4 at 2.98 Å)", "Rh": "4 As (2 at 2.46 and 2 at 2.48 Å), 2 Rh at 2.84 Å and 6 Mn (2 at 2.86 and 4 at 2.98 Å) [RhAs₄ tetrahedron, angles 97 to 115°]", "As1": "6 Rh at 2.48 Å and 3 Mn at 2.66 Å [AsRh₆Mn₃ tricapped trigonal prism]", "As2": "3 Rh at 2.46 Å and 6 Mn at 2.70 Å"}, "shortest_distances_of_other_pairs_Å": {"Mn–Mn": 3.39}, "lowest_mixture_of_other_formulas": [{"formula": "Mn4Rh2As3", "space_group": "Amm2", "share_of_atoms": 0.462, "formation_energy_eV_per_atom": -0.471, "structure_is_by_analogy": true}, {"formula": "Mn5Rh6As", "space_group": "Immm", "share_of_atoms": 0.308, "formation_energy_eV_per_atom": -0.487, "structure_is_by_analogy": true}, {"formula": "RhAs2", "space_group": "P2_1/c", "share_of_atoms": 0.231, "formation_energy_eV_per_atom": -0.568, "structure_is_from": "the Materials Project"}], "energy_above_that_mixture_meV_per_atom": -19}, "measured": ["Measured at an unlisted temperature: a = 6.482 Å and c = 3.714 Å (Annales de Chimie (Paris) 9, 579, 1984; COD 1008986). The relaxed volume is the same. In the measured cell, the relaxed fractional coordinates put every atom within 0.07 Å of its measured place.", "The measured magnetic order of its Mn atoms is antiferromagnetic, with a magnetic period of 4c, at 6 K, by neutron diffraction (quoted by Balli et al., arXiv:1610.02058, 2016).", "The measured ordered moment of its Mn atoms is about 3.55 μB, at 6 K, by neutron diffraction (quoted by Balli et al., arXiv:1610.02058, 2016).", "The measured Néel temperature of its Mn atoms is 238 K, by magnetisation and neutron diffraction (quoted by Balli et al., arXiv:1610.02058, 2016).", "A real order can be non-collinear, or repeat over a longer distance than any of the few arrangements that are calculated.", "An ordered moment that is measured by neutrons includes the orbital part, and in an antiferromagnet is lowered by zero-point fluctuations of the spins, while a calculated one is the spin within a sphere.", "Measured: volume 15.02 Å³/atom (diffraction)."], "structure": {"cell": {"a": 6.473, "c": 3.723}, "sites": [["Mn", "3f", 0.4104, 0, 0], ["Rh", "3g", 0.7466, 0, 0.5], ["As", "1a", 0, 0, 0], ["As", "2d", "1/3", "2/3", 0.5]], "relaxed_in": "r²SCAN", "before_relaxation": {"source": "a measured one from the Crystallography Open Database", "space_group": "P-62m", "cell": {"a": 6.482, "c": 3.714}, "sites": [["Mn", "3f", 0.42, 0, 0], ["Rh", "3g", 0.745, 0, 0.5], ["As", "1a", 0, 0, 0], ["As", "2d", "1/3", "2/3", 0.5]]}}, "notes_on_the_results": {"notes": ["Through its 5 As, Mn shares edges with 6 Mn and 6 Rh, and corners with 10 Mn (Mn–As–Mn 120 to 138°) and 6 Rh. Through its 4 As, Rh shares edges with 6 Mn and 2 Rh, and corners with 6 Mn and 10 Rh (Rh–As–Rh 97 to 141°).", "The formation energy is relative to antiferromagnetic δ-Mn (lower in r²SCAN than its usual form), fcc Rh and black As (not its usual form).", "Another structure of this formula, one built by analogy with a form of VRhAs, in space group Pnma, lies 9 meV per atom above the crystal.", "The relaxed crystal is itself among the listed phases, one from the Materials Project, and the Materials Project or the COD lists a sample in its space group."]}, "run_times": {"relaxation_and_ground_state": ["r²SCAN single point, 12 runs (spin-polarised): from 23 s (9 atoms, 432 k-points, light settings) to 2.0 min (18 atoms, 198 k-points, light settings) on 4 vCPUs, summing to 11 min.", "r²SCAN single point (18 atoms, 216 k-points, spin-polarised, light settings): 21 s on 16 vCPUs (AMD EPYC).", "r²SCAN relaxation (9 atoms, 360 k-points, spin-polarised, 5 steps): 43 s on 4 vCPUs (Intel Xeon 6975P-C).", "r²SCAN relaxation (18 atoms, 180 k-points, spin-polarised, 5 steps): 27 s on 16 vCPUs (AMD EPYC).", "r²SCAN single point with band energies (18 atoms, 448 k-points, bands at 88 k-points, spin-polarised): 43 s on 16 vCPUs (AMD EPYC).", "Together these used 69 vCPU-minutes."]}}